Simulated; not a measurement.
{"material": "V₃B₂ on GaN(0001)", "family": "contacts to nitride semiconductors", "design": {"semiconductor": "GaN", "face": "(0001)", "contact": "V3B2"}, "name": "V₃B₂ on GaN(0001)", "semiconductor": "GaN", "semiconductor_face": "(0001)", "contact": "V3B2", "contact_structure": "relaxed from COD 1510850", "contact_space_group": "P4/mbm", "spin": "none, so any magnetic order is left out", "terminating_element": null, "segregated_element": null, "method": "Periodic cells of alternating semiconductor and contact, each with two interfaces and its own orientation of the contact, which takes the strain. The learned potential PET-MAD chose each cell's endings and arrangement. Our DFT code then relaxed all but the semiconductor's middle in r²SCAN (PAW, 480 eV). A barrier joins r²SCAN's Fermi level to the bulk's HSE06 band edges through the electrostatic potential in that middle, with spin–orbit coupling in the valence edge. It is the named face's, and the interface energy is the mean of that face's and the opposite one's. The interface energy is against the bulk semiconductor and the strained contact, whose strain energy is the learned potential's, at the chemical potentials given, which are in the middle of any range that is left free, and against the pure element for any added atoms. That with no reservoir has each cell at the potentials that favour it least, of those that the two crystals allow. A relaxation has settled once its forces are under 0.12 eV/Å and the next step promises under 0.03 eV, or once they are under 0.35 eV/Å and two steps have gained under 0.03 eV.", "check_against_measurements": {"summary": "This method failed its comparison with measurements on such contacts. Against published electron barriers of 13 contacts on GaN and AlN, it was 1.16 eV off (root mean square), though studies of n-type and p-type layers differ by more than that among themselves. Within one study, the difference between two contacts was 1.00 eV off, which is worse than the 0.42 eV of predicting none. AlGaN₂, BN, most compounds and interface energies are unchecked. That comparison came before the search was made to favour stoichiometric faces, and a rerun of most of its cases was still worse than predicting none. The calculated gaps of GaN and AlN are 3.15 and 5.61 eV, against a measured 3.43 (Liu et al., MRS Proceedings) and 6.02 (Physical Review B 82, 075208, 2010). So these values are this method's, and aren't known to be a real contact's.", "properties": {}}, "notes": ["with one cell, the barrier is that of the arrangement found, and another search could give a different one", "on this polar face the barrier is rough, as the potential's slope in the semiconductor's middle is followed in a straight line to the face", "every interface is clean and at 0 K; the search lets the outer 3 to 4 Å of each crystal mix, which for a reactive metal can take up most or all of the contact, as that may be only 11 Å thick", "the search is short and can miss the lowest arrangement, and the barriers have no image lowering or band bending", "the k-mesh is shifted to leave out the zone's centre, so states at a band's very edge aren't sampled; a negative barrier means that the Fermi level lies in the band, and its size is rough", "VASP supplied the band edges' small steps from the k-mesh to the true extrema, and the spin–orbit shift", "in choosing the cells, any more or less N than a stoichiometric face has was priced at whichever end of the semiconductor's range of chemical potentials favours it least", "the search could add or remove outer atoms, so the element that meets the contact needn't be the one that usually ends this face"], "caution": "Some of these results are doubtful; see the notes after them.", "electron_barrier_eV": 1.17, "hole_barrier_eV": 1.98, "hse06_band_gap_eV": 3.15, "interface_energy_J_per_m2": 1.33, "interface_energy_with_no_reservoir_J_per_m2": 2.52, "values_are": "means over the cells", "cells_without_a_result": 0, "barrier_standard_error_eV": 0.27, "barrier_standard_error_is": "from the 0.27 eV by which such a contact's cells usually scatter", "chemical_potentials_against_the_elements_eV": {"Ga": -0.65, "N": -0.65, "V": -0.66, "B": -0.99}, "cells": [{"contact_face": "(101)", "contact_strains_percent": [-1.1, -3.1], "area_angstrom2": 35.2, "formula": "B16Ga36N41V27", "electron_barrier_eV": 1.17, "hole_barrier_eV": 1.98, "interface_energy_J_per_m2": 1.33, "rough_electron_barrier_at_the_opposite_face_eV": 0.57, "k_mesh": [6, 4, 1], "largest_force_eV_per_angstrom": 0.081, "relaxation_settled": true, "thickest_mixed_layer_angstrom": 1.2, "contact_atoms": 43, "contact_atoms_over_3.6_angstrom_from_the_semiconductors": 17, "structure_from_the_learned_potential": {"lattice_angstrom": [[0.0, 5.523, 0.0], [-6.377, 0.0, 0.0], [0.549, -0.285, 36.855]], "species": ["V", "V", "B", "V", "B", "V", "V", "B", "B", "V", "N", "V", "V", "B", "N", "N", "N", "N", "Ga", "Ga", "Ga", "Ga", "N", "N", "N", "N", "Ga", "Ga", "Ga", "Ga", "N", "N", "N", "N", "Ga", "Ga", "Ga", "Ga", "N", "N", "N", "N", "Ga", "Ga", "Ga", "Ga", "N", "N", "N", "N", "Ga", "Ga", "Ga", "Ga", "N", "N", "N", "N", "Ga", "Ga", "Ga", "Ga", "N", "N", "N", "N", "Ga", "Ga", "Ga", "Ga", "Ga", "N", "N", "Ga", "N", "N", "Ga", "Ga", "Ga", "N", "N", "Ga", "N", "Ga", "N", "Ga", "N", "V", "N", "V", "N", "V", "V", "N", "B", "V", "V", "B", "V", "B", "V", "V", "B", "V", "B", "V", "V", "B", "V", "B", "V", "V", "B", "V", "B", "V", "V", "B", "V", "B"], "cartesian_positions_angstrom": [[-1.143, 0.491, -15.434], [-0.433, 3.272, -15.066], [-3.285, 0.108, -14.872], [-2.716, 2.262, -14.643], [-2.131, 4.443, -14.247], [-5.033, 1.323, -14.101], [-4.295, 4.005, -13.805], [-0.826, 1.63, -13.539], [-6.165, 2.937, -13.024], [-0.208, 5.116, -12.804], [-3.613, 2.259, -12.81], [-2.691, 0.394, -12.728], [-1.84, 3.184, -12.45], [-4.785, 2.655, -12.052], [-6.365, 5.501, -10.825], [-3.135, 0.042, -10.762], [-4.797, 2.717, -10.593], [-1.638, 2.779, -10.594], [-4.751, 4.646, -10.127], [-0.048, 1.799, -10.068], [-1.57, 4.646, -10.024], [-3.191, 1.814, -9.956], [-4.772, 4.611, -8.161], [-0.006, 1.828, -8.122], [-1.582, 4.614, -8.101], [-3.193, 1.836, -8.05], [-4.798, 2.774, -7.467], [-1.586, 2.762, -7.451], [-6.358, 0.002, -7.453], [-3.19, 5.512, -7.438], [-3.189, -0.005, -5.505], [-4.788, 2.767, -5.522], [0.006, -0.0, -5.515], [-1.59, 2.763, -5.512], [-4.782, 4.6, -4.857], [0.002, 1.842, -4.862], [-1.589, 4.602, -4.861], [-3.19, 1.844, -4.868], [-4.783, 4.602, -2.917], [0.0, 1.841, -2.917], [-1.594, 4.602, -2.917], [-3.188, 1.841, -2.917], [-3.188, 0.0, -2.277], [-4.783, 2.761, -2.277], [0.0, 0.0, -2.277], [-1.594, 2.761, -2.277], [-3.188, 0.0, -0.32], [-4.783, 2.761, -0.32], [0.0, 0.0, -0.32], [-1.594, 2.761, -0.32], [-4.783, 4.602, 0.32], [0.0, 1.841, 0.32], [-1.594, 4.602, 0.32], [-3.188, 1.841, 0.32], [-4.783, 4.602, 2.277], [0.0, 1.841, 2.277], [-1.594, 4.602, 2.277], [-3.188, 1.841, 2.277], [-3.188, 0.0, 2.917], [-4.783, 2.761, 2.917], [0.0, 0.0, 2.917], [-1.594, 2.761, 2.917], [-3.191, -0.003, 4.883], [-4.785, 2.762, 4.879], [-0.002, 0.0, 4.873], [-1.593, 2.76, 4.876], [-4.791, 4.602, 5.507], [-0.0, 1.837, 5.502], [-1.59, 4.601, 5.5], [-3.189, 1.844, 5.5], [-0.013, 5.531, 8.123], [-0.002, 1.832, 7.466], [-3.188, 1.848, 7.464], [-3.187, -0.004, 8.046], [-4.8, 4.602, 7.479], [-1.585, 4.6, 7.464], [-4.793, 2.754, 8.087], [-1.585, 2.761, 8.089], [-4.739, 4.612, 10.67], [-4.796, 2.742, 10.057], [-1.579, 2.756, 10.048], [-1.653, 4.57, 10.757], [-3.182, 5.519, 9.992], [-3.183, 1.835, 10.631], [-6.414, 5.541, 10.138], [-0.008, 1.854, 10.807], [-3.069, 1.731, 12.526], [-5.795, 4.005, 12.887], [0.069, 2.178, 12.839], [-2.749, 0.063, 13.374], [-0.977, 4.718, 13.798], [-1.928, 2.886, 13.643], [-4.457, 1.944, 13.939], [-4.716, -0.207, 14.084], [-3.885, 4.039, 14.411], [-0.283, 0.933, 14.624], [-5.965, 3.854, 15.221], [-2.444, 1.346, 15.228], [-1.913, 4.713, 15.605], [-1.313, 2.561, 15.816], [-4.185, 0.201, 16.025], [-3.485, 2.952, 16.373], [0.044, -0.136, 16.653], [-5.761, 1.984, 16.859], [-5.202, 4.14, 17.234], [-1.708, 0.996, 17.367], [-0.981, 3.742, 17.772], [-3.841, 1.37, 17.938], [-3.277, 4.744, 18.243], [-2.729, 2.6, 18.526], [-5.582, 0.223, 18.726], [-4.862, 2.973, 19.11], [-1.34, -0.159, 19.287], [-0.787, 1.983, 19.581], [-0.23, 4.133, 19.878], [-3.092, 0.986, 20.053], [-2.367, 3.757, 20.443], [-5.24, 1.37, 20.641], [-4.679, 4.752, 20.954], [-4.124, 2.598, 21.2]]}, "structure_relaxed_in_r2scan": {"lattice_angstrom": [[0.0, 5.523, 0.0], [-6.377, 0.0, 0.0], [0.525, -0.331, 36.868]], "species": ["V", "V", "B", "V", "B", "V", "V", "B", "B", "V", "N", "V", "V", "B", "N", "N", "N", "N", "Ga", "Ga", "Ga", "Ga", "N", "N", "N", "N", "Ga", "Ga", "Ga", "Ga", "N", "N", "N", "N", "Ga", "Ga", "Ga", "Ga", "N", "N", "N", "N", "Ga", "Ga", "Ga", "Ga", "N", "N", "N", "N", "Ga", "Ga", "Ga", "Ga", "N", "N", "N", "N", "Ga", "Ga", "Ga", "Ga", "N", "N", "N", "N", "Ga", "Ga", "Ga", "Ga", "Ga", "N", "N", "Ga", "N", "N", "Ga", "Ga", "Ga", "N", "N", "Ga", "N", "Ga", "N", "Ga", "N", "V", "N", "V", "N", "V", "V", "N", "B", "V", "V", "B", "V", "B", "V", "V", "B", "V", "B", "V", "V", "B", "V", "B", "V", "V", "B", "V", "B", "V", "V", "B", "V", "B"], "cartesian_positions_angstrom": [[-1.159, 0.481, -15.447], [-0.448, 3.24, -15.078], [-3.297, 0.085, -14.892], [-2.718, 2.247, -14.684], [-2.14, 4.43, -14.26], [-5.039, 1.302, -14.123], [-4.314, 4.0, -13.834], [-0.845, 1.607, -13.538], [-6.166, 2.908, -13.035], [-0.222, 5.088, -12.814], [-3.625, 2.24, -12.844], [-2.677, 0.411, -12.752], [-1.86, 3.15, -12.465], [-4.806, 2.625, -12.074], [-6.377, 5.503, -10.814], [-3.147, 0.052, -10.753], [-4.79, 2.713, -10.612], [-1.634, 2.781, -10.588], [-4.76, 4.644, -10.139], [-0.047, 1.8, -10.071], [-1.58, 4.651, -10.04], [-3.195, 1.816, -9.968], [-4.777, 4.607, -8.152], [-0.006, 1.828, -8.112], [-1.59, 4.611, -8.092], [-3.194, 1.837, -8.048], [-4.798, 2.771, -7.47], [-1.588, 2.761, -7.456], [-6.363, -0.003, -7.46], [-3.195, 5.51, -7.446], [-3.19, -0.004, -5.503], [-4.788, 2.767, -5.517], [0.004, -0.0, -5.511], [-1.592, 2.763, -5.508], [-4.784, 4.602, -4.861], [0.0, 1.842, -4.866], [-1.592, 4.603, -4.865], [-3.191, 1.844, -4.872], [-4.783, 4.602, -2.917], [0.0, 1.841, -2.917], [-1.594, 4.602, -2.917], [-3.188, 1.841, -2.917], [-3.188, 0.0, -2.277], [-4.783, 2.761, -2.277], [0.0, 0.0, -2.277], [-1.594, 2.761, -2.277], [-3.188, 0.0, -0.32], [-4.783, 2.761, -0.32], [0.0, 0.0, -0.32], [-1.594, 2.761, -0.32], [-4.783, 4.602, 0.32], [0.0, 1.841, 0.32], [-1.594, 4.602, 0.32], [-3.188, 1.841, 0.32], [-4.783, 4.602, 2.277], [0.0, 1.841, 2.277], [-1.594, 4.602, 2.277], [-3.188, 1.841, 2.277], [-3.188, 0.0, 2.917], [-4.783, 2.761, 2.917], [0.0, 0.0, 2.917], [-1.594, 2.761, 2.917], [-3.18, 0.015, 4.875], [-4.775, 2.779, 4.87], [0.01, 0.017, 4.867], [-1.583, 2.777, 4.869], [-4.779, 4.62, 5.514], [0.01, 1.856, 5.509], [-1.579, 4.62, 5.507], [-3.179, 1.863, 5.506], [0.012, 5.562, 8.132], [0.018, 1.867, 7.461], [-3.17, 1.879, 7.458], [-3.165, 0.025, 8.067], [-4.778, 4.632, 7.47], [-1.564, 4.63, 7.459], [-4.772, 2.79, 8.104], [-1.567, 2.792, 8.1], [-4.704, 4.67, 10.722], [-4.764, 2.792, 10.065], [-1.557, 2.798, 10.052], [-1.602, 4.623, 10.771], [-3.148, 5.563, 9.998], [-3.157, 1.875, 10.634], [-6.368, 5.592, 10.114], [0.018, 1.901, 10.774], [-3.089, 1.706, 12.547], [-5.856, 3.977, 12.892], [0.033, 2.152, 12.886], [-2.813, 0.019, 13.392], [-1.03, 4.649, 13.85], [-1.981, 2.839, 13.662], [-4.485, 1.857, 13.982], [-4.762, -0.29, 14.082], [-3.918, 3.968, 14.438], [-0.353, 0.902, 14.63], [-6.006, 3.776, 15.234], [-2.492, 1.31, 15.228], [-1.958, 4.664, 15.631], [-1.35, 2.507, 15.837], [-4.237, 0.146, 16.02], [-3.523, 2.89, 16.396], [-0.004, -0.208, 16.654], [-5.801, 1.916, 16.86], [-5.245, 4.073, 17.233], [-1.756, 0.935, 17.364], [-1.019, 3.687, 17.784], [-3.882, 1.311, 17.933], [-3.32, 4.683, 18.245], [-2.77, 2.537, 18.537], [-5.626, 0.153, 18.723], [-4.901, 2.906, 19.113], [-1.381, -0.221, 19.29], [-0.823, 1.922, 19.576], [-0.271, 4.074, 19.892], [-3.138, 0.927, 20.044], [-2.405, 3.701, 20.437], [-5.278, 1.308, 20.642], [-4.714, 4.688, 20.954], [-4.158, 2.535, 21.196]]}}], "notes_on_the_results": {"notes": ["in cell 1 the two interfaces together hold much more N than the semiconductor's formula gives, as the search could add and remove atoms; a real contact with less N to draw on could have another barrier", "the search could add or remove atoms at the chemical potentials given, as if from a reservoir, and the interface energy includes what that gained; had the two crystals been their only source, with pure elements left over, the same cells would give 2.52 J/m², or less if those elements reacted in turn"]}, "run_times": ["structure search with the learned potential PET-MAD, 2 runs (120 to 122 atoms): 581 to 833 s each on 16 vCPUs (AMD EPYC).", "r²SCAN relaxation in our DFT code (120 atoms): 195 s on 16 vCPUs (AMD EPYC).", "r²SCAN single point in our DFT code (120 atoms): 519 s on 16 vCPUs (AMD EPYC)."]}